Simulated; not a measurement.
{"material": "amorphous In₅₀Sn₂₅Zn₁₉W₆ oxide", "family": "amorphous oxide semiconductors", "design": {"base": "In", "second": "W", "second_percent": 6, "third": "Zn", "third_percent": 19, "fourth": "Sn", "fourth_percent": 25}, "nominal_atomic_percent": {"In": 19.08, "O": 61.83, "Sn": 9.54, "W": 2.29, "Zn": 7.25}, "method": "One cell of this glass, which learned potentials quenched from the melt and DFT then relaxed. One cell's values scatter about the glass's. Springs kept the hot anions from pairing. So fast a quench leaves more disorder than a real glass has, and the composition may really crystallise or unmix. VASP then calculated the cells in r²SCAN+rVV10 at one k-point, without spin. A cell counts as relaxed if no force is over 0.15 eV/Å. A learned potential proposes how the ions follow a strain or a field, and directions in which it slides are pinned. That can leave one cell's modulus a fifth too high. The moduli are Voigt's averages, an upper bound. Neighbours are counted within 1.32 times the cation's usual distance to its three nearest anions, and their means are over the cations. The mean bond length averages each kind of bond's median. The formation energy is from the elements' crystals and molecules, whose runs had their own cutoff and k-meshes, with no correction. The electrons' responses are plain r²SCAN's. The spectrum is of independent electrons on a finer mesh, with the empty bands raised by HSE06's shift. Tauc's line is fitted where α is 30,000 to 200,000 per cm, and no gap is given where it ends well below the cells' lowest transitions. The index is at 633 nm, from ε∞ in a finite field, with that spectrum's dispersion.", "check_against_measurements": {"summary": "Against measurements on dense films and bulk glasses of oxides and oxynitrides, this method's mean error, and its root-mean-square error in a change, were: density 1% low and 5% (45 cases); Young's modulus 18% low and 21% (29 cases); index 1% high and 3% (34 cases); dielectric constant κ 3% low and 37% (76 cases); Tauc gap 13% low and 23% (31 cases, and 1 with no value). Over amorphous materials of all sorts, they were 1% high and 2% for 50 bond lengths, and 1% high and 13% for 53 coordination numbers. No formation energy or thermal conductivity was compared.", "properties": {"density": {"bar": "met", "least_change_taken_as_resolved": "12%"}, "Young's modulus": {"bar": "missed, with an error in a change of 21% (23% among films), against a bar of 11% and 64% for predicting no change", "least_change_taken_as_resolved": "26%"}, "refractive index": {"bar": "missed, with an error in a change of 4.1% among films, against a bar of 3.5% and 19% for predicting no change", "least_change_taken_as_resolved": "7%"}, "dielectric constant κ": {"bar": "missed, with an error in a change of 37% (45% among films), against a bar of 15% and 90% for predicting no change", "least_change_taken_as_resolved": "57%"}, "mean bond length": {"bar": "missed, with an error in a change of 2.7% among films, against a bar of 2% and 22% for predicting no change", "least_change_taken_as_resolved": "4%"}, "mean coordination number": {"bar": "missed, with an error in a change of 13% (15% among films), against a bar of 10% and 69% for predicting no change", "least_change_taken_as_resolved": "17%"}}}, "atoms_in_the_cell": {"In": 18, "O": 61, "Sn": 9, "W": 3, "Zn": 7}, "density_g_per_cm3": 6.493, "youngs_modulus_gpa": 93.06, "mean_coordination": 5.297, "mean_bond_length_angstrom": 2.077, "formation_energy_ev_per_atom": -1.785, "bulk_modulus_gpa": 94.507, "shear_modulus_gpa": 34.831, "failures": [], "structure_from_the_learned_potential": {"cubic_cell_side_angstrom": 10.97, "positions_angstrom": {"In": [[10.856, 7.137, 5.422], [5.024, 0.944, 7.633], [9.018, 1.485, 7.658], [6.519, 6.906, 7.184], [5.183, 4.207, 4.914], [8.563, 4.273, 5.351], [6.776, 1.314, 4.924], [7.003, 9.956, 2.057], [1.065, 4.601, 8.414], [10.666, 2.181, 3.036], [9.269, 6.492, 10.067], [7.25, 4.143, 8.413], [7.601, 7.291, 3.866], [2.981, 3.68, 2.562], [1.819, 1.201, 7.894], [3.325, 1.144, 4.723], [6.132, 8.732, 10.236], [5.081, 9.183, 4.867]], "O": [[2.554, 10.44, 0.601], [7.738, 2.447, 0.779], [10.737, 1.649, 1.058], [0.099, 3.23, 9.914], [3.781, 6.693, 0.274], [8.858, 3.466, 7.237], [3.228, 0.336, 6.681], [2.749, 2.473, 0.878], [2.85, 6.078, 7.894], [7.764, 10.534, 0.179], [6.037, 8.453, 3.154], [10.324, 3.258, 4.762], [6.742, 0.824, 2.916], [1.732, 2.448, 3.908], [0.979, 0.346, 9.558], [0.332, 5.404, 6.616], [6.005, 10.66, 6.098], [1.69, 5.22, 1.813], [4.875, 4.317, 1.42], [9.82, 3.779, 1.789], [9.055, 6.173, 4.718], [4.573, 2.542, 3.382], [6.809, 2.022, 8.437], [10.543, 9.921, 0.583], [1.314, 7.935, 0.737], [5.32, 1.765, 0.362], [6.352, 6.915, 0.526], [3.13, 4.679, 4.575], [5.186, 9.692, 0.891], [3.598, 7.629, 2.899], [0.663, 5.604, 4.062], [10.037, 0.306, 3.66], [9.966, 9.098, 5.752], [4.382, 7.813, 6.236], [1.717, 3.125, 7.047], [8.76, 4.413, 10.321], [7.095, 8.235, 5.743], [8.164, 8.243, 10.022], [8.383, 10.533, 8.28], [2.786, 8.826, 8.953], [9.061, 1.545, 9.849], [10.771, 8.755, 9.137], [0.36, 6.046, 9.739], [0.512, 8.13, 3.532], [1.623, 8.034, 6.465], [10.883, 0.801, 6.87], [5.091, 2.259, 5.902], [9.811, 6.653, 1.221], [6.513, 4.947, 6.387], [5.237, 7.537, 8.705], [5.458, 4.282, 9.508], [7.144, 3.264, 4.034], [8.57, 0.597, 5.762], [5.633, 10.721, 9.367], [2.586, 4.527, 9.938], [3.951, 10.443, 3.707], [7.981, 6.088, 8.403], [8.645, 8.799, 2.742], [3.606, 1.71, 9.166], [1.301, 10.676, 4.943], [5.998, 5.799, 3.58]], "Sn": [[10.435, 8.425, 1.898], [1.901, 6.103, 0.059], [1.309, 9.415, 10.282], [6.986, 1.164, 10.253], [9.302, 9.857, 9.905], [4.028, 3.235, 10.475], [5.046, 6.56, 1.97], [6.194, 2.664, 2.124], [1.206, 4.065, 5.301]], "W": [[9.677, 2.975, 0.042], [3.03, 7.751, 7.482], [10.577, 10.745, 5.31]], "Zn": [[7.817, 9.822, 6.579], [1.461, 1.23, 0.265], [4.19, 0.13, 10.739], [3.539, 9.447, 2.06], [5.179, 6.07, 10.035], [10.628, 5.377, 2.416], [1.999, 6.776, 3.273]]}}, "structure_relaxed_by_dft": {"cubic_cell_side_angstrom": 10.94, "positions_angstrom": {"In": [[10.838, 7.119, 5.43], [5.025, 0.926, 7.594], [9.0, 1.485, 7.628], [6.461, 6.889, 7.15], [5.181, 4.185, 4.903], [8.552, 4.262, 5.344], [6.766, 1.292, 4.888], [6.964, 9.931, 2.034], [1.042, 4.588, 8.411], [10.645, 2.169, 3.042], [9.215, 6.477, 10.067], [7.243, 4.14, 8.396], [7.602, 7.251, 3.827], [2.981, 3.69, 2.564], [1.819, 1.19, 7.876], [3.306, 1.137, 4.706], [6.125, 8.707, 10.188], [5.047, 9.124, 4.827]], "O": [[2.531, 10.43, 0.607], [7.724, 2.443, 0.759], [10.683, 1.632, 1.063], [0.084, 3.208, 9.88], [3.774, 6.671, 0.307], [8.868, 3.476, 7.238], [3.226, 0.312, 6.659], [2.733, 2.473, 0.892], [2.814, 6.078, 7.94], [7.739, 10.509, 0.175], [6.016, 8.394, 3.108], [10.302, 3.243, 4.764], [6.727, 0.832, 2.878], [1.727, 2.44, 3.897], [0.956, 0.355, 9.533], [0.299, 5.382, 6.62], [5.993, 10.602, 6.052], [1.676, 5.212, 1.829], [4.885, 4.269, 1.38], [9.813, 3.78, 1.785], [9.068, 6.131, 4.643], [4.561, 2.53, 3.377], [6.795, 2.021, 8.396], [10.508, 9.909, 0.578], [1.304, 7.923, 0.748], [5.311, 1.733, 0.358], [6.355, 6.901, 0.517], [3.135, 4.656, 4.591], [5.153, 9.641, 0.871], [3.578, 7.657, 2.939], [0.684, 5.597, 4.08], [10.027, 0.274, 3.62], [9.935, 9.06, 5.769], [4.408, 7.747, 6.224], [1.728, 3.12, 7.042], [8.715, 4.403, 10.297], [7.087, 8.18, 5.692], [8.161, 8.243, 10.006], [8.344, 10.494, 8.229], [2.793, 8.852, 8.942], [9.052, 1.498, 9.815], [10.75, 8.748, 9.098], [0.332, 6.031, 9.741], [0.498, 8.132, 3.541], [1.665, 8.015, 6.448], [10.867, 0.803, 6.837], [5.1, 2.244, 5.891], [9.748, 6.66, 1.254], [6.524, 4.927, 6.356], [5.178, 7.516, 8.682], [5.432, 4.262, 9.451], [7.143, 3.255, 4.008], [8.572, 0.594, 5.72], [5.619, 10.677, 9.313], [2.569, 4.504, 9.933], [3.961, 10.432, 3.68], [7.924, 6.105, 8.391], [8.608, 8.806, 2.752], [3.601, 1.686, 9.146], [1.317, 10.644, 4.93], [5.976, 5.766, 3.552]], "Sn": [[10.393, 8.434, 1.909], [1.888, 6.088, 0.075], [1.301, 9.4, 10.261], [6.963, 1.153, 10.206], [9.285, 9.867, 9.859], [4.021, 3.218, 10.455], [5.045, 6.631, 1.983], [6.173, 2.672, 2.105], [1.213, 4.052, 5.301]], "W": [[9.631, 2.953, 0.056], [3.06, 7.74, 7.497], [10.554, 10.704, 5.286]], "Zn": [[7.816, 9.759, 6.528], [1.446, 1.252, 0.26], [4.161, 0.115, 10.677], [3.498, 9.455, 2.047], [5.165, 6.035, 10.031], [10.551, 5.391, 2.467], [1.982, 6.779, 3.257]]}}, "run_times": ["melt and quench on the learned potential PET-MAD-S 1.6 (with VASP's single points, to correct its pressure), 6 runs (98 to 104 atoms): 3,603 to 4,970 s each on 16 vCPUs (AMD EPYC, Intel Xeon).", "r²SCAN+rVV10 relaxation in VASP, 6 runs (98 to 104 atoms): 2,755 to 7,544 s each on 16 vCPUs (AMD EPYC, Intel Xeon).", "r²SCAN response to a field in VASP, 3 runs (102 to 104 atoms): 1,824 to 2,899 s each on 16 vCPUs (Intel Xeon).", "r²SCAN+rVV10 force constants in VASP, 3 runs (102 to 104 atoms): 2,207 to 2,684 s each on 16 vCPUs (AMD EPYC, Intel Xeon).", "r²SCAN+rVV10 elastic constants in VASP, 5 runs (98 to 104 atoms): 2,857 to 4,051 s each on 16 vCPUs (AMD EPYC, Intel Xeon).", "HSE06 levels in VASP, 3 runs (102 to 104 atoms): 188 to 337 s each on 16 vCPUs (AMD EPYC, Intel Xeon).", "r²SCAN optical spectrum in VASP, 3 runs (102 to 104 atoms): 1,981 to 2,539 s each on 16 vCPUs (AMD EPYC, Intel Xeon)."]}